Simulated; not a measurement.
{"material": "amorphous Si₆₅N₁₈O₉C₈ at 2.671 g/cm³", "nominal_atomic_percent": {"C": 8.0, "N": 18.0, "O": 9.0, "Si": 65.0}, "how_its_cells_were_made": "Learned potentials (NEPs) cooled 6 melts of about 100 atoms (starting temperature 3500 to 4500 K) at 8.1 to 39 K/ps, at the stated density. Of several coolings of each, the amorphous one of lowest energy was annealed by the learned potential PET-MAD. The amorphous ones were 3 from NEP89 and 3 from the NEP fitted to PBEsol. VASP, in r²SCAN+rVV10 without spin, then relaxed each glass's atoms at 0 K. Springs hindered gas molecules from forming while it was hot, and O from bonding to C or H. The density is an input. So fast a quench leaves far more dangling bonds than a real film has, and the composition may really crystallise or unmix.", "cell": "Number 2 of 6. One cell's values scatter about the glass's.", "atoms_in_the_cell": {"C": 8, "N": 18, "O": 9, "Si": 65}, "structure": {"method": "A learned potential's quench, last relaxed in r²SCAN+rVV10 by our DFT code.", "cubic_cell_side_angstrom": 11.295, "positions_angstrom": {"C": [[0.07, 3.91, 0.82], [7.77, 2.33, 9.68], [10.61, 10.52, 1.74], [10.97, 5.96, 9.56], [2.08, 7.19, 0.06], [8.82, 7.96, 2.07], [6.21, 0.9, 0.68], [9.25, 6.37, 4.51]], "N": [[1.1, 8.3, 8.66], [9.76, 9.49, 4.53], [10.93, 8.36, 11.29], [6.3, 9.23, 1.3], [7.26, 3.02, 1.54], [9.34, 1.59, 0.68], [8.51, 10.99, 8.62], [8.48, 9.47, 10.9], [10.83, 10.9, 10.0], [0.32, 7.03, 2.57], [4.51, 5.39, 0.04], [9.5, 8.27, 8.57], [6.98, 6.97, 11.17], [10.34, 1.78, 8.08], [10.76, 10.36, 7.2], [8.18, 10.92, 2.53], [10.83, 7.78, 6.33], [8.78, 4.81, 0.1]], "O": [[9.58, 3.55, 5.41], [9.73, 1.78, 3.34], [5.35, 3.77, 4.3], [0.41, 0.03, 4.81], [7.44, 2.2, 4.72], [7.3, 4.62, 5.78], [9.1, 5.77, 7.25], [7.49, 5.41, 2.45], [9.36, 0.74, 5.65]], "Si": [[2.7, 0.57, 2.73], [9.05, 2.08, 4.82], [3.23, 10.93, 8.09], [2.07, 1.43, 8.97], [5.51, 11.28, 7.42], [2.67, 7.62, 8.0], [9.35, 6.52, 8.73], [6.72, 3.87, 9.28], [8.86, 5.04, 5.8], [1.19, 10.65, 1.39], [2.89, 5.57, 10.73], [0.63, 7.5, 10.17], [10.97, 8.74, 7.73], [7.93, 6.75, 3.25], [0.51, 2.63, 7.74], [2.67, 5.37, 8.45], [7.8, 5.72, 10.25], [6.97, 8.47, 5.99], [2.6, 7.63, 5.59], [6.55, 10.86, 1.91], [3.68, 6.96, 3.48], [8.25, 9.36, 9.17], [0.82, 0.63, 10.74], [4.7, 8.59, 1.74], [3.1, 9.89, 5.99], [5.01, 3.81, 10.85], [4.67, 10.66, 3.2], [10.45, 5.3, 11.26], [7.72, 1.94, 0.22], [9.35, 9.6, 2.84], [1.86, 6.51, 1.86], [9.49, 3.01, 9.13], [0.46, 4.96, 8.13], [5.4, 10.23, 5.33], [10.68, 2.42, 11.14], [5.38, 3.04, 7.52], [2.66, 8.97, 0.56], [7.64, 8.39, 0.65], [11.0, 5.94, 3.84], [10.15, 9.89, 11.24], [2.0, 0.45, 4.97], [3.6, 4.24, 6.68], [10.16, 0.12, 8.47], [5.96, 7.01, 4.57], [1.45, 3.07, 3.69], [8.36, 4.27, 1.7], [5.58, 2.56, 1.38], [5.37, 0.39, 10.4], [6.43, 3.27, 5.43], [7.16, 0.75, 8.87], [0.59, 6.41, 6.01], [1.89, 4.21, 0.99], [4.16, 2.23, 9.45], [9.49, 0.68, 2.09], [10.67, 3.92, 2.57], [3.8, 10.02, 10.13], [4.51, 5.17, 4.71], [4.57, 8.02, 9.3], [10.44, 7.27, 1.27], [10.4, 10.77, 5.55], [6.22, 9.03, 8.11], [9.37, 8.03, 5.41], [5.24, 6.95, 0.02], [3.27, 2.77, 2.22], [1.96, 2.65, 5.89]]}}, "density": {"method": "It's an input.", "g_per_cm3": 2.67}, "pressure": {"method": "The static pressure at that density, in r²SCAN+rVV10 by our DFT code.", "known_error": "It was within 1.5 GPa of VASP's in 19 films. It depends on the quench, and isn't a prediction of a deposited film's stress.", "gpa": 1.2}, "thermal_conductivity": {"method": "Calculated by the harmonic theory of Allen and Feldman, in r²SCAN+rVV10 without spin, by our plane-wave PAW DFT code. That relaxed the cell's atoms again at its volume, to 0.003 eV/Å, and found its force constants by perturbation theory, at 500 eV and the k-point (¼, ¼, ¼). They were interpolated to 4×4×4 wavevectors. The long-ranged forces of the Born charges are left out in this cell, where the filled and empty levels at that k-point, which may be a defect's, lie within 0.5 eV, and the levels there are smeared by 0.05 eV. A mode's diffusivity sums its couplings to the others by the heat flux, and we gave that sum's delta function a Gaussian's standard deviation of 1.4 meV, which is four spacings of the lower half of the modes. The modes have Bose–Einstein statistics, and the structure is frozen at every temperature. Anharmonicity, the long free paths of sound waves, any electrons' heat and a film's interfaces are left out.", "known_error": "It failed its check, and can read far too low. For 17 films of silicon nitride, silicon and carbon at room temperature, it gave a median 0.7 of the measured value, and 0.4 to 1.0 for eight in ten. It told them apart no better than one constant does. Hydrogenated silicon came out at a third of the measured value, and a bulk diamond-like carbon at under a tenth. Three carbon films read 0.8 to 1.5 at room temperature, and 0.4 to 0.9 at 100 K.", "cautions": ["Some of these results are doubtful; see the notes after them."], "at_300_k_w_per_m_k": 0.858, "along_x_y_and_z_at_300_k_w_per_m_k": [0.811, 0.887, 0.877], "by_temperature_w_per_m_k": {"100 K": 0.421, "150 K": 0.608, "200 K": 0.729, "250 K": 0.806, "300 K": 0.858, "400 K": 0.92, "500 K": 0.952, "600 K": 0.972}, "notes_on_the_results": {"cautions": ["In this cell, halving or doubling the Gaussian changes the value at 100 K by 15%."]}}, "run_times": ["r²SCAN+rVV10 relaxation, perturbation theory and Allen–Feldman sums in our DFT code (100 atoms): 434 s on 16 vCPUs (AMD EPYC)."]}